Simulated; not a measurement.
{"formula": "YMg4Pt", "space_group": "Pmma", "property": "optical response and colour of a metal", "method": {"name": "r²SCAN", "program": "dft", "known_error": "In our tests on 21 metals, its reflectance near 633 nm missed the measured one by 4 percentage points in the median, but by 19 to 28 in copper, TiN and AuAl₂, and in an earlier test by 38 in VN."}, "notes": ["The spectrum is that of independent particles, without local fields or spin–orbit coupling. The free electrons' damping isn't calculated, but taken as 0.1 eV. The transitions between bands are smeared by 0.1 eV, and their lifetimes, which would smooth peaks and dips, are left out.", "A reflectance is a flat surface's at normal incidence, and the colour is that of its mirror reflection in daylight. They and ε are means over polarisations. The film is free-standing and has that mean ε, and the sunlight is AM1.5G. The sphere is far smaller than the wavelength, and a value for a range is a mean over photon energy.", "The lowest plasmon is taken as the first energy at which ε₁ rises through zero with an ε₂ under 2, or under 5 if that zero is sharp. The strongest peak of energy loss can lie far higher. Over 8 eV ε₁ often grazes zero, so the plasmon can be many eV wide, and another zero could have counted. Its energy hasn't been tested against measurement."], "structure": {"cell": {"a": 8.67, "b": 4.209, "c": 7.353}, "sites": [["Y", "2e", 0.25, 0, 0.4065], ["Mg", "2a", 0, 0, 0], ["Mg", "2f", 0.25, 0.5, 0.0468], ["Mg", "4j", 0.0641, 0.5, 0.6956], ["Pt", "2e", 0.25, 0, 0.7926]], "relaxed_in": "r²SCAN", "starting_structure": "a guess, made by putting other elements into a known structure and scaling its cell"}, "values": {"unscreened_plasma_energy_of_free_electrons_eV": 3.84, "least_unscreened_plasma_energy_over_polarisations_eV": 2.72, "polarisation_of_plasmon_and_onset": "along b", "lowest_plasmon_eV": 11.17, "interband_onset_eV": null, "reflectance_percent": {"450 nm": 61, "550 nm": 66, "633 nm": 67, "650 nm": 68}, "permittivity_at_633_nm": {"ε1": -12, "ε2": 17}, "interband_ε2": {"0.5 eV": 79, "0.75 eV": 51, "1 eV": 39, "1.25 eV": 33, "1.5 eV": 29, "2 eV": 16, "3 eV": 7.7, "5 eV": 4.6}, "plasmonic_quality_−ε1/ε2_at_633_nm": 0.7, "colour_CIELAB": {"L*": 85, "a*": 0, "b*": 4, "C*": 4}, "sunlight_absorbed_by_an_opaque_piece_percent": 32, "daylight_through_a_10_nm_film_percent": 29, "width_of_hyperbolic_range_eV": 0.0, "absorption_of_a_small_sphere_in_water_um2_per_um3": {"400 to 700 nm": 22, "700 to 1350 nm": 4.4}, "mean_interband_ε2_from_800_to_2500_nm": 43}, "ground_state": {"method": "r²SCAN", "program": "dft", "energy_above_hull_meV_per_atom": 29, "magnetic_order": "none"}, "notes_on_the_results": {"notes": ["The free electrons' plasma energy is 3.84 eV (4.0 along a, 4.6 along b and 2.7 along c). The plasmon is given for light polarised along b, where the crystal conducts best. With the transitions between bands, the lowest plasmon lies at 11.17 eV, where that polarisation's ε₁ rises through zero and ε₂, with the free electrons' part, is 0.66.", "For light polarised along b, the ε₂ of the transitions between bands is already over 1 at 0.3 eV, the lowest energy that is looked at, so no onset is given. A clear window, in which it stays under 1 just above the plasmon, is looked for only where the plasmon lies under 5 eV.", "At 633 nm, depending on the polarisation, it reflects 66% along a, 69% along b and 66% along c, a contrast of 3 points.", "The absorption of a small sphere of it in water has no strong, clear peak between 0.5 and 5 eV, but rises to 116 μm² per μm³ by 5 eV. The sphere's plasmon needs ε₁ near −3.5 and a small ε₂.", "From 0.3 eV, the lowest energy that is looked at, to 0.57 eV, ε₁ is negative for one polarisation and positive for another. But to count as hyperbolic it has to be larger in size than ε₂ in both, and no such range is 0.05 eV wide. Within that stretch it comes nearest at 0.43 eV, where ε is −99 + 107i along a, −100 + 113i along b and 14 + 103i along c."]}, "run_times": {"this_property": ["r²SCAN single point with independent-particle optics (12 atoms, 250 k-points, 168 bands, k·p interpolation between the k-points): 2.4 min on 4 vCPUs (AMD EPYC)."]}}